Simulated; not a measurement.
{"material": "amorphous MgO on InGaAs₂", "family": "amorphous insulators on silicon, germanium and other cubic channels", "design": {"channel": "InGaAs2", "host": "Mg", "guest": null, "share": 0.5, "nitrogen": 0}, "what": "one periodic stack of amorphous MgO and InGaAs₂(001), with two interfaces", "formula": "Ga24In24Mg91As40O103", "method": "A stack is periodic, with two abrupt interfaces on InGaAs₂(001), and has no native oxide, interlayer, hydrogen or fixed charge. Both of the channel's faces end in Ga and In. The insulator has just enough extra anions to take the electrons of the faces' cut bonds. The channel is an unstrained, ordered cell of eight atoms, and not a random alloy. The insulator was melted and quenched between the faces by the learned potential PET-MAD, with every mass set to 25 u, under restraints that keep the channel whole, its back bonds free of anions, the anions apart and the film unpolarised. Then r²SCAN relaxed it for up to about eight steps at one k-point, with the channel's inner planes held, and lined up the two sides by the potentials at their atoms. The insulator's edges are medians over 6 cells of the glass alone, which PET-MAD quenched and r²SCAN relaxed. They are from PBE0 with 1/ε∞ of exact exchange, in one snapshot of PET-MAD's zero-point and 300 K vibrations. The channel's edges are HSE06's at r²SCAN's lattice, with the valence edge raised as spin–orbit coupling raises r²SCAN's. The code is our DFT code, but for the channel's lattice and spin–orbit shift and the glass's ε∞, which are VASP's.", "check_against_measurements": {"summary": "This method failed its check, against internal photoemission from one group on 12 channels and photoemission from seven groups on silicon. Between channels, a change in the insulator's conduction edge over the channel's valence edge was 0.68 eV off (root mean square), where 0.5 was allowed and predicting no change gives 0.70. A change of insulator was 0.69 eV off for electrons, against 0.64, and 0.87 for holes, against 0.92. Without silica, both were about twice as far off as predicting no change. Against internal photoemission, the conduction edges of insulators other than silica lay 0.5 eV too low on silicon, on average, and 0.5 eV too high on germanium. Barriers for holes were 0.7 eV too high on average, and Al₂O₃'s and HfO₂'s on silicon 0.9 to 2.3 eV too high. Nine of the alloy channels weren't compared, SiGe among them. The channel's gap, which the barrier for electrons subtracts, is unchecked, as are the density, the permittivity and the bonds.", "properties": {}}, "caveats": ["The potential feels no long-range field, and it sets where the ions near the interface end up, and so the interface's dipole. Melting eight pairs again in r²SCAN moved their mean barriers by up to 0.7 eV, and the standard errors leave that out.", "A stack has a gap if r²SCAN gives it over 0.3 eV at its one k-point. The others are averaged in, and the mean is unsound if they are the majority.", "By our own rule, a cell is partly crystallised if its cations' strongest Bragg peak is over half a perfect crystal's. Glassy ones have 0.15 to 0.4 of it, and some lie between.", "The hybrid's gaps of these glasses can miss those of real films by about 2 eV either way. Silica's is 9.9 eV against a measured 8.9 (Afanas'ev and Stesmans, 2000)."], "this_stack": {"electron_barrier_ev": 2.32, "hole_barrier_ev": 2.82, "r2scan_gap_at_one_k_point_ev": 1.549}, "mean_of_all_stacks": {"electron_barrier_ev": 2.218, "hole_barrier_ev": 2.922, "percent_with_a_gap": 100.0}, "partly_crystallised": false, "strongest_bragg_peak_of_the_cations": 0.194, "mean_atom_of_the_channel_faces": {"bonds_to_insulator_anions": 2.188, "bonds_to_insulator_cations": 0.812, "bonds_along_the_face": 0.0, "share_with_under_four_bonds": 0.0}, "largest_force_left_ev_angstrom": 0.121, "quench_ps": 13.8, "structure_from_learned_potential": {"lattice_angstrom": [[11.782, 0.0, 0.0], [0.0, 11.782, 0.0], [0.0, 0.0, 33.9]], "sites_fractional": [["Ga", 0.008, 0.0055, 0.4266], ["In", 0.2189, 0.2291, 0.4359], ["Ga", 0.0106, 0.526, 0.4351], ["In", 0.2304, 0.7301, 0.4313], ["Ga", 0.5237, 0.0041, 0.4301], ["In", 0.7257, 0.2356, 0.4406], ["Ga", 0.5233, 0.5049, 0.439], ["In", 0.7334, 0.741, 0.4438], ["As", 0.1142, 0.3795, 0.392], ["As", 0.3843, 0.1283, 0.3946], ["As", 0.1186, 0.8728, 0.387], ["As", 0.3867, 0.6179, 0.3933], ["As", 0.6148, 0.372, 0.3932], ["As", 0.8774, 0.1338, 0.3926], ["As", 0.6249, 0.8675, 0.3903], ["As", 0.879, 0.6348, 0.3922], ["Ga", 0.9992, 0.2551, 0.3483], ["In", 0.2567, 0.0046, 0.3472], ["Ga", 0.9959, 0.7465, 0.3463], ["In", 0.2503, 0.4978, 0.3476], ["Ga", 0.4952, 0.2506, 0.3483], ["In", 0.7521, 0.0015, 0.3475], ["Ga", 0.4988, 0.7483, 0.3483], ["In", 0.7521, 0.5015, 0.3485], ["As", 0.1151, 0.125, 0.3041], ["As", 0.385, 0.375, 0.3041], ["As", 0.1151, 0.625, 0.3041], ["As", 0.385, 0.875, 0.3041], ["As", 0.6151, 0.125, 0.3041], ["As", 0.885, 0.375, 0.3041], ["As", 0.6151, 0.625, 0.3041], ["As", 0.885, 0.875, 0.3041], ["Ga", 0.0, 0.0, 0.2607], ["In", 0.25, 0.25, 0.2607], ["Ga", 0.0, 0.5, 0.2607], ["In", 0.25, 0.75, 0.2607], ["Ga", 0.5, 0.0, 0.2607], ["In", 0.75, 0.25, 0.2607], ["Ga", 0.5, 0.5, 0.2607], ["In", 0.75, 0.75, 0.2607], ["As", 0.1151, 0.375, 0.2172], ["As", 0.385, 0.125, 0.2172], ["As", 0.1151, 0.875, 0.2172], ["As", 0.385, 0.625, 0.2172], ["As", 0.6151, 0.375, 0.2172], ["As", 0.885, 0.125, 0.2172], ["As", 0.6151, 0.875, 0.2172], ["As", 0.885, 0.625, 0.2172], ["Ga", 0.0, 0.25, 0.1738], ["In", 0.25, 0.0, 0.1738], ["Ga", 0.0, 0.75, 0.1738], ["In", 0.25, 0.5, 0.1738], ["Ga", 0.5, 0.25, 0.1738], ["In", 0.75, 0.0, 0.1738], ["Ga", 0.5, 0.75, 0.1738], ["In", 0.75, 0.5, 0.1738], ["As", 0.1151, 0.125, 0.1303], ["As", 0.385, 0.375, 0.1303], ["As", 0.1151, 0.625, 0.1303], ["As", 0.385, 0.875, 0.1303], ["As", 0.6151, 0.125, 0.1303], ["As", 0.885, 0.375, 0.1303], ["As", 0.6151, 0.625, 0.1303], ["As", 0.885, 0.875, 0.1303], ["Ga", 0.0078, 0.9977, 0.0887], ["In", 0.2472, 0.2487, 0.0856], ["Ga", 0.9995, 0.5018, 0.0873], ["In", 0.2503, 0.7518, 0.0851], ["Ga", 0.501, 0.0029, 0.0864], ["In", 0.7406, 0.2579, 0.0858], ["Ga", 0.5033, 0.5006, 0.0883], ["In", 0.7489, 0.7521, 0.0857], ["As", 0.1112, 0.3782, 0.0422], ["As", 0.3886, 0.1294, 0.0408], ["As", 0.1331, 0.8981, 0.0422], ["As", 0.3988, 0.6246, 0.0435], ["As", 0.623, 0.401, 0.0403], ["As", 0.8844, 0.1216, 0.0483], ["As", 0.626, 0.8906, 0.0409], ["As", 0.8925, 0.632, 0.0432], ["Ga", 0.9746, 0.255, 0.0049], ["In", 0.3115, 0.9774, 0.9888], ["Ga", 0.9992, 0.782, 0.0059], ["In", 0.2645, 0.4925, 0.0029], ["Ga", 0.479, 0.2922, 0.0038], ["In", 0.7848, 0.9956, 0.9962], ["Ga", 0.5278, 0.7486, 0.0012], ["In", 0.7902, 0.5084, 0.989], ["O", 0.1361, 0.4155, 0.9047], ["Mg", 0.2343, 0.7704, 0.8534], ["O", 0.4556, 0.5135, 0.9141], ["Mg", 0.7556, 0.6991, 0.5309], ["O", 0.4844, 0.5402, 0.6967], ["O", 0.602, 0.2159, 0.8875], ["O", 0.5011, 0.954, 0.5513], ["Mg", 0.6902, 0.2862, 0.5406], ["O", 0.9661, 0.1659, 0.6201], ["Mg", 0.092, 0.3718, 0.5084], ["O", 0.3193, 0.7885, 0.6965], ["Mg", 0.8051, 0.741, 0.9429], ["O", 0.2746, 0.1254, 0.7706], ["O", 0.2343, 0.5803, 0.9502], ["O", 0.9865, 0.5928, 0.6959], ["Mg", 0.3042, 0.4519, 0.9203], ["Mg", 0.7354, 0.8046, 0.614], ["O", 0.3554, 0.7814, 0.896], ["Mg", 0.1486, 0.2481, 0.7808], ["O", 0.5776, 0.793, 0.7289], ["Mg", 0.8771, 0.1201, 0.7981], ["Mg", 0.9295, 0.3479, 0.7338], ["O", 0.1269, 0.503, 0.5442], ["O", 0.8225, 0.8268, 0.6611], ["O", 0.8198, 0.244, 0.7609], ["Mg", 0.0812, 0.9557, 0.8087], ["O", 0.9251, 0.0375, 0.5405], ["O", 0.5133, 0.6233, 0.7883], ["O", 0.502, 0.1024, 0.6125], ["Mg", 0.2153, 0.2853, 0.8712], ["Mg", 0.2311, 0.7853, 0.747], ["Mg", 0.463, 0.7236, 0.5915], ["Mg", 0.5791, 0.4134, 0.6118], ["O", 0.6883, 0.4475, 0.9316], ["Mg", 0.5592, 0.8483, 0.514], ["Mg", 0.4424, 0.6562, 0.4889], ["O", 0.2731, 0.1188, 0.5979], ["Mg", 0.0968, 0.1171, 0.5859], ["O", 0.2429, 0.306, 0.4896], ["Mg", 0.7291, 0.7785, 0.7048], ["Mg", 0.9464, 0.9301, 0.7436], ["Mg", 0.0671, 0.6071, 0.9279], ["O", 0.6916, 0.1155, 0.539], ["O", 0.7201, 0.1209, 0.6744], ["Mg", 0.3375, 0.9845, 0.8043], ["Mg", 0.463, 0.8833, 0.9233], ["Mg", 0.9595, 0.3319, 0.629], ["O", 0.3379, 0.7954, 0.7938], ["Mg", 0.1057, 0.0749, 0.933], ["O", 0.4155, 0.1863, 0.5264], ["Mg", 0.6622, 0.8055, 0.8708], ["O", 0.6432, 0.8832, 0.8177], ["O", 0.7912, 0.3029, 0.5914], ["O", 0.2544, 0.5824, 0.6521], ["Mg", 0.0911, 0.5156, 0.7398], ["O", 0.8208, 0.7935, 0.8879], ["Mg", 0.9333, 0.7073, 0.8533], ["Mg", 0.1245, 0.4942, 0.8503], ["O", 0.8237, 0.1002, 0.8536], ["Mg", 0.3884, 0.3555, 0.5194], ["O", 0.5544, 0.2486, 0.959], ["Mg", 0.1621, 0.8681, 0.5743], ["Mg", 0.5823, 0.6062, 0.6514], ["Mg", 0.0539, 0.0245, 0.5048], ["Mg", 0.9639, 0.7484, 0.6743], ["Mg", 0.262, 0.7496, 0.9463], ["O", 0.7164, 0.8468, 0.4999], ["O", 0.3286, 0.3653, 0.5771], ["O", 0.1022, 0.3454, 0.7328], ["Mg", 0.5795, 0.6203, 0.735], ["Mg", 0.9902, 0.6639, 0.5831], ["O", 0.9812, 0.9973, 0.9068], ["Mg", 0.0566, 0.854, 0.9198], ["O", 0.0839, 0.7427, 0.9626], ["O", 0.3494, 0.3481, 0.9734], ["Mg", 0.4494, 0.8985, 0.7087], ["O", 0.6392, 0.6982, 0.9646], ["Mg", 0.8318, 0.4746, 0.8985], ["Mg", 0.5905, 0.0246, 0.852], ["O", 0.4794, 0.5505, 0.6058], ["O", 0.209, 0.9371, 0.8427], ["O", 0.7402, 0.3366, 0.4888], ["Mg", 0.5314, 0.3606, 0.9129], ["O", 0.7945, 0.0042, 0.7632], ["Mg", 0.2408, 0.7506, 0.6441], ["Mg", 0.473, 0.2094, 0.8493], ["O", 0.7718, 0.9776, 0.6016], ["Mg", 0.4811, 0.3655, 0.6962], ["Mg", 0.4185, 0.6346, 0.8765], ["O", 0.7102, 0.4064, 0.8234], ["Mg", 0.3226, 0.9059, 0.5046], ["O", 0.9381, 0.5227, 0.6142], ["O", 0.8862, 0.5855, 0.9399], ["O", 0.1075, 0.0987, 0.4555], ["Mg", 0.1661, 0.3771, 0.5805], ["O", 0.2197, 0.1544, 0.9048], ["Mg", 0.6404, 0.5773, 0.823], ["Mg", 0.2517, 0.1693, 0.5329], ["Mg", 0.8, 0.4772, 0.5884], ["Mg", 0.5887, 0.0965, 0.9311], ["O", 0.5915, 0.6566, 0.872], ["O", 0.5249, 0.6983, 0.5367], ["O", 0.232, 0.6093, 0.7481], ["O", 0.3396, 0.3188, 0.668], ["O", 0.9369, 0.0255, 0.6963], ["Mg", 0.4232, 0.1333, 0.7431], ["Mg", 0.1666, 0.6393, 0.5166], ["Mg", 0.0457, 0.0622, 0.6564], ["O", 0.9386, 0.8687, 0.8196], ["O", 0.7297, 0.5345, 0.541], ["O", 0.0759, 0.724, 0.6308], ["O", 0.789, 0.6498, 0.8048], ["Mg", 0.177, 0.3056, 0.6833], ["O", 0.6047, 0.939, 0.9014], ["O", 0.0845, 0.7255, 0.8825], ["O", 0.069, 0.7609, 0.5398], ["Mg", 0.8635, 0.6228, 0.7459], ["Mg", 0.6339, 0.0153, 0.7771], ["O", 0.9487, 0.5325, 0.8588], ["O", 0.8689, 0.7862, 0.7387], ["O", 0.4606, 0.9378, 0.4751], ["Mg", 0.8166, 0.9947, 0.6566], ["O", 0.8472, 0.7564, 0.5747], ["O", 0.8551, 0.3017, 0.8993], ["O", 0.7308, 0.6083, 0.7087], ["Mg", 0.5962, 0.5858, 0.9252], ["Mg", 0.3165, 0.1451, 0.6552], ["O", 0.7032, 0.504, 0.633], ["O", 0.1043, 0.245, 0.5492], ["Mg", 0.3411, 0.6208, 0.7931], ["O", 0.8481, 0.6581, 0.4842], ["Mg", 0.3571, 0.2058, 0.9341], ["Mg", 0.7331, 0.2489, 0.8546], ["O", 0.1579, 0.3496, 0.8241], ["O", 0.2027, 0.9924, 0.5305], ["O", 0.4032, 0.8207, 0.9751], ["Mg", 0.0854, 0.5505, 0.647], ["Mg", 0.5568, 0.1416, 0.6655], ["O", 0.3159, 0.8275, 0.5973], ["O", 0.0942, 0.6461, 0.461], ["O", 0.8728, 0.3516, 0.9784], ["Mg", 0.7951, 0.8235, 0.7915], ["O", 0.4742, 0.9774, 0.7643], ["Mg", 0.7402, 0.2813, 0.6518], ["Mg", 0.3341, 0.614, 0.7006], ["O", 0.951, 0.9241, 0.4703], ["Mg", 0.8796, 0.1309, 0.9101], ["Mg", 0.1531, 0.061, 0.7365], ["Mg", 0.876, 0.9429, 0.8666], ["O", 0.0616, 0.9613, 0.6075], ["Mg", 0.3406, 0.4578, 0.627], ["Mg", 0.6579, 0.2845, 0.7758], ["Mg", 0.384, 0.9896, 0.5916], ["O", 0.1709, 0.1328, 0.684], ["O", 0.5521, 0.3582, 0.5588], ["O", 0.5295, 0.2651, 0.7393], ["Mg", 0.6222, 0.0284, 0.5833], ["O", 0.0367, 0.1045, 0.7814], ["O", 0.4553, 0.488, 0.4901], ["Mg", 0.8339, 0.5195, 0.6698], ["O", 0.6293, 0.0917, 0.4594], ["O", 0.02, 0.195, 0.9565], ["O", 0.4218, 0.0519, 0.8504], ["Mg", 0.819, 0.4842, 0.4937], ["O", 0.2967, 0.7412, 0.4912], ["O", 0.4172, 0.0452, 0.9389], ["Mg", 0.559, 0.5258, 0.5435], ["O", 0.5907, 0.6389, 0.4569], ["O", 0.5856, 0.7607, 0.6288], ["O", 0.6147, 0.1561, 0.8118], ["O", 0.5762, 0.3045, 0.6531], ["Mg", 0.9799, 0.7615, 0.4879], ["O", 0.203, 0.9357, 0.9391], ["O", 0.2752, 0.5971, 0.8456], ["Mg", 0.2913, 0.0105, 0.8868], ["Mg", 0.8167, 0.1231, 0.7209], ["Mg", 0.8581, 0.4884, 0.8131], ["Mg", 0.4328, 0.2326, 0.5832], ["Mg", 0.509, 0.8077, 0.7842], ["Mg", 0.9208, 0.9103, 0.5795], ["Mg", 0.7351, 0.2845, 0.9476], ["O", 0.9695, 0.4347, 0.4756], ["Mg", 0.8455, 0.1394, 0.579], ["O", 0.4277, 0.0605, 0.6895], ["Mg", 0.7926, 0.9981, 0.5053], ["O", 0.9411, 0.4886, 0.7655], ["O", 0.7532, 0.1099, 0.9495], ["O", 0.1165, 0.383, 0.6359], ["O", 0.3805, 0.3084, 0.8868], ["O", 0.1148, 0.9022, 0.7516], ["Mg", 0.5341, 0.0853, 0.5102], ["O", 0.8773, 0.8521, 0.9783], ["O", 0.8682, 0.3536, 0.6788], ["Mg", 0.0035, 0.3351, 0.9269]]}, "structure_after_r2scan": {"lattice_angstrom": [[11.782, 0.0, 0.0], [0.0, 11.782, 0.0], [0.0, 0.0, 33.9]], "sites_fractional": [["Ga", 0.022, 0.9996, 0.4271], ["In", 0.2192, 0.2301, 0.4313], ["Ga", 0.0125, 0.5208, 0.434], ["In", 0.229, 0.7324, 0.434], ["Ga", 0.5205, 0.9956, 0.4321], ["In", 0.7232, 0.2286, 0.441], ["Ga", 0.513, 0.5005, 0.4358], ["In", 0.7263, 0.732, 0.4442], ["As", 0.1104, 0.378, 0.3894], ["As", 0.3895, 0.1273, 0.3947], ["As", 0.1256, 0.8696, 0.3857], ["As", 0.3848, 0.622, 0.3931], ["As", 0.6151, 0.3675, 0.3928], ["As", 0.8824, 0.1286, 0.3948], ["As", 0.6219, 0.8625, 0.391], ["As", 0.8798, 0.6337, 0.3922], ["Ga", 0.9954, 0.2506, 0.3478], ["In", 0.2599, 0.0064, 0.3471], ["Ga", 0.996, 0.7461, 0.3464], ["In", 0.2506, 0.4986, 0.3475], ["Ga", 0.4972, 0.2499, 0.3478], ["In", 0.7524, 0.0004, 0.3491], ["Ga", 0.4978, 0.7481, 0.3478], ["In", 0.7521, 0.5003, 0.349], ["As", 0.1151, 0.125, 0.3041], ["As", 0.385, 0.375, 0.3041], ["As", 0.1151, 0.625, 0.3041], ["As", 0.385, 0.875, 0.3041], ["As", 0.6151, 0.125, 0.3041], ["As", 0.885, 0.375, 0.3041], ["As", 0.6151, 0.625, 0.3041], ["As", 0.885, 0.875, 0.3041], ["Ga", 0.0, 0.0, 0.2607], ["In", 0.25, 0.25, 0.2607], ["Ga", 0.0, 0.5, 0.2607], ["In", 0.25, 0.75, 0.2607], ["Ga", 0.5, 0.0, 0.2607], ["In", 0.75, 0.25, 0.2607], ["Ga", 0.5, 0.5, 0.2607], ["In", 0.75, 0.75, 0.2607], ["As", 0.1151, 0.375, 0.2172], ["As", 0.385, 0.125, 0.2172], ["As", 0.1151, 0.875, 0.2172], ["As", 0.385, 0.625, 0.2172], ["As", 0.6151, 0.375, 0.2172], ["As", 0.885, 0.125, 0.2172], ["As", 0.6151, 0.875, 0.2172], ["As", 0.885, 0.625, 0.2172], ["Ga", 0.0, 0.25, 0.1738], ["In", 0.25, 0.0, 0.1738], ["Ga", 0.0, 0.75, 0.1738], ["In", 0.25, 0.5, 0.1738], ["Ga", 0.5, 0.25, 0.1738], ["In", 0.75, 0.0, 0.1738], ["Ga", 0.5, 0.75, 0.1738], ["In", 0.75, 0.5, 0.1738], ["As", 0.1151, 0.125, 0.1303], ["As", 0.385, 0.375, 0.1303], ["As", 0.1151, 0.625, 0.1303], ["As", 0.385, 0.875, 0.1303], ["As", 0.6151, 0.125, 0.1303], ["As", 0.885, 0.375, 0.1303], ["As", 0.6151, 0.625, 0.1303], ["As", 0.885, 0.875, 0.1303], ["Ga", 0.0049, 0.9992, 0.0887], ["In", 0.2438, 0.2522, 0.0853], ["Ga", 0.0, 0.5011, 0.0863], ["In", 0.2498, 0.75, 0.0846], ["Ga", 0.5003, 0.0019, 0.0866], ["In", 0.7395, 0.2583, 0.0861], ["Ga", 0.5004, 0.5024, 0.0878], ["In", 0.7459, 0.754, 0.0855], ["As", 0.1118, 0.3803, 0.0398], ["As", 0.3801, 0.121, 0.0435], ["As", 0.1262, 0.8941, 0.0427], ["As", 0.3905, 0.6193, 0.0415], ["As", 0.6177, 0.397, 0.0418], ["As", 0.8762, 0.1157, 0.0485], ["As", 0.6215, 0.8902, 0.0403], ["As", 0.8838, 0.6268, 0.0436], ["Ga", 0.9664, 0.2545, 0.0077], ["In", 0.2939, 0.9755, 0.9901], ["Ga", 0.9914, 0.7737, 0.0075], ["In", 0.2723, 0.4812, 0.9948], ["Ga", 0.478, 0.2742, 0.0077], ["In", 0.7809, 0.992, 0.9935], ["Ga", 0.5152, 0.7501, 0.0016], ["In", 0.7745, 0.5049, 0.9896], ["O", 0.0937, 0.4226, 0.9034], ["Mg", 0.2103, 0.7655, 0.8551], ["O", 0.4365, 0.5142, 0.915], ["Mg", 0.7559, 0.6953, 0.5289], ["O", 0.4662, 0.5212, 0.7078], ["O", 0.5675, 0.2214, 0.8904], ["O", 0.4674, 0.9324, 0.5528], ["Mg", 0.6717, 0.2752, 0.54], ["O", 0.9634, 0.1587, 0.6145], ["Mg", 0.0954, 0.36, 0.5061], ["O", 0.2998, 0.77, 0.7023], ["Mg", 0.7897, 0.7333, 0.945], ["O", 0.2423, 0.1118, 0.7711], ["O", 0.2231, 0.5745, 0.9463], ["O", 0.9558, 0.5845, 0.6942], ["Mg", 0.2767, 0.4775, 0.901], ["Mg", 0.7162, 0.7918, 0.6134], ["O", 0.3351, 0.7873, 0.8965], ["Mg", 0.113, 0.233, 0.7807], ["O", 0.5573, 0.7843, 0.7332], ["Mg", 0.8452, 0.1141, 0.7968], ["Mg", 0.8985, 0.3427, 0.7328], ["O", 0.1422, 0.4803, 0.5425], ["O", 0.8023, 0.8192, 0.66], ["O", 0.7901, 0.2399, 0.7604], ["Mg", 0.0456, 0.9389, 0.8081], ["O", 0.8939, 0.0285, 0.5349], ["O", 0.4762, 0.6182, 0.7936], ["O", 0.4827, 0.0771, 0.6148], ["Mg", 0.1789, 0.2796, 0.8728], ["Mg", 0.2012, 0.7715, 0.7505], ["Mg", 0.4488, 0.6932, 0.5958], ["Mg", 0.5137, 0.4051, 0.6064], ["O", 0.6714, 0.4474, 0.936], ["Mg", 0.5435, 0.831, 0.5167], ["Mg", 0.425, 0.6417, 0.4903], ["O", 0.2566, 0.0893, 0.6086], ["Mg", 0.1037, 0.0953, 0.5835], ["O", 0.2439, 0.3022, 0.4852], ["Mg", 0.6975, 0.7675, 0.7009], ["Mg", 0.91, 0.9224, 0.7411], ["Mg", 0.0545, 0.5975, 0.929], ["O", 0.6571, 0.1066, 0.5393], ["O", 0.6952, 0.1194, 0.6711], ["Mg", 0.3036, 0.9768, 0.8062], ["Mg", 0.4374, 0.8925, 0.9242], ["Mg", 0.9379, 0.3193, 0.6269], ["O", 0.3033, 0.7848, 0.7988], ["Mg", 0.0797, 0.0689, 0.9357], ["O", 0.3916, 0.1736, 0.5293], ["Mg", 0.6413, 0.8044, 0.8736], ["O", 0.6154, 0.874, 0.8195], ["O", 0.7763, 0.2894, 0.5883], ["O", 0.2174, 0.5594, 0.6659], ["Mg", 0.0643, 0.5068, 0.7393], ["O", 0.7986, 0.7902, 0.8909], ["Mg", 0.9138, 0.7083, 0.8573], ["Mg", 0.0534, 0.4678, 0.8481], ["O", 0.8023, 0.0983, 0.8533], ["Mg", 0.3858, 0.3468, 0.5241], ["O", 0.563, 0.2418, 0.9648], ["Mg", 0.1337, 0.8273, 0.5849], ["Mg", 0.5635, 0.5793, 0.6589], ["Mg", 0.0373, 0.0144, 0.5056], ["Mg", 0.9432, 0.7418, 0.6733], ["Mg", 0.2452, 0.7467, 0.9471], ["O", 0.6995, 0.8386, 0.5], ["O", 0.3296, 0.3472, 0.5866], ["O", 0.0688, 0.3354, 0.7338], ["Mg", 0.5693, 0.6106, 0.743], ["Mg", 0.9646, 0.6526, 0.5841], ["O", 0.9577, 0.9921, 0.9078], ["Mg", 0.03, 0.8473, 0.9238], ["O", 0.0752, 0.7321, 0.9647], ["O", 0.3567, 0.3307, 0.9748], ["Mg", 0.4255, 0.8841, 0.7131], ["O", 0.6265, 0.6962, 0.966], ["Mg", 0.8046, 0.473, 0.898], ["Mg", 0.55, 0.0117, 0.8511], ["O", 0.4316, 0.5432, 0.6217], ["O", 0.1731, 0.9298, 0.8434], ["O", 0.7362, 0.3294, 0.4894], ["Mg", 0.5001, 0.3574, 0.9213], ["O", 0.7635, 0.0008, 0.7612], ["Mg", 0.2288, 0.7211, 0.6504], ["Mg", 0.4421, 0.2072, 0.8525], ["O", 0.7507, 0.9686, 0.5998], ["Mg", 0.4554, 0.3502, 0.6996], ["Mg", 0.4095, 0.6456, 0.8781], ["O", 0.673, 0.3944, 0.8237], ["Mg", 0.3185, 0.8996, 0.5147], ["O", 0.9113, 0.5126, 0.6133], ["O", 0.8724, 0.5782, 0.9399], ["O", 0.1141, 0.0991, 0.458], ["Mg", 0.1635, 0.355, 0.5804], ["O", 0.1885, 0.1489, 0.9056], ["Mg", 0.6015, 0.5624, 0.8255], ["Mg", 0.2309, 0.1533, 0.5154], ["Mg", 0.7709, 0.4613, 0.5871], ["Mg", 0.5718, 0.0978, 0.9323], ["O", 0.5787, 0.6531, 0.8744], ["O", 0.5112, 0.6769, 0.538], ["O", 0.2011, 0.5972, 0.755], ["O", 0.3064, 0.3007, 0.6773], ["O", 0.9075, 0.0198, 0.694], ["Mg", 0.3944, 0.1192, 0.7456], ["Mg", 0.1615, 0.6242, 0.518], ["Mg", 0.0199, 0.0525, 0.6539], ["O", 0.9024, 0.85, 0.8207], ["O", 0.7365, 0.5318, 0.5377], ["O", 0.0627, 0.7114, 0.6297], ["O", 0.7235, 0.6269, 0.7911], ["Mg", 0.1423, 0.2907, 0.6852], ["O", 0.58, 0.9403, 0.9021], ["O", 0.0614, 0.7205, 0.8849], ["O", 0.0565, 0.7355, 0.5414], ["Mg", 0.8335, 0.6126, 0.7404], ["Mg", 0.606, 0.0051, 0.7777], ["O", 0.8988, 0.536, 0.8538], ["O", 0.8357, 0.7767, 0.7373], ["O", 0.4504, 0.9365, 0.4769], ["Mg", 0.7866, 0.9864, 0.6557], ["O", 0.8316, 0.7508, 0.5748], ["O", 0.8319, 0.3011, 0.901], ["O", 0.7008, 0.5977, 0.7023], ["Mg", 0.5784, 0.5824, 0.9275], ["Mg", 0.2868, 0.1286, 0.6641], ["O", 0.6701, 0.4711, 0.6313], ["O", 0.1082, 0.2277, 0.5458], ["Mg", 0.31, 0.6095, 0.7991], ["O", 0.8474, 0.6543, 0.4825], ["Mg", 0.3214, 0.205, 0.9342], ["Mg", 0.6987, 0.2405, 0.8559], ["O", 0.1128, 0.3318, 0.8254], ["O", 0.1865, 0.9894, 0.5315], ["O", 0.3891, 0.8209, 0.9757], ["Mg", 0.0584, 0.5356, 0.6483], ["Mg", 0.5309, 0.1315, 0.6663], ["O", 0.2972, 0.8003, 0.603], ["O", 0.0974, 0.6364, 0.4606], ["O", 0.8612, 0.3495, 0.9814], ["Mg", 0.7583, 0.8035, 0.7892], ["O", 0.4434, 0.9647, 0.7687], ["Mg", 0.7007, 0.2922, 0.6479], ["Mg", 0.316, 0.5946, 0.71], ["O", 0.9729, 0.9056, 0.4674], ["Mg", 0.8611, 0.1303, 0.9076], ["Mg", 0.1195, 0.0449, 0.7377], ["Mg", 0.8499, 0.9386, 0.867], ["O", 0.0358, 0.9467, 0.6052], ["Mg", 0.3019, 0.4371, 0.6384], ["Mg", 0.6284, 0.2725, 0.7775], ["Mg", 0.3657, 0.9587, 0.6013], ["O", 0.1364, 0.119, 0.6869], ["O", 0.5432, 0.3729, 0.5507], ["O", 0.5063, 0.2435, 0.7402], ["Mg", 0.5997, 0.0173, 0.5836], ["O", 0.0035, 0.0889, 0.7811], ["O", 0.4411, 0.4762, 0.485], ["Mg", 0.8081, 0.5086, 0.6659], ["O", 0.6304, 0.0808, 0.4609], ["O", 0.0054, 0.1953, 0.9589], ["O", 0.3863, 0.0487, 0.8529], ["Mg", 0.8235, 0.4755, 0.4925], ["O", 0.2898, 0.7369, 0.494], ["O", 0.3951, 0.0519, 0.9423], ["Mg", 0.5773, 0.515, 0.5241], ["O", 0.5922, 0.6193, 0.4615], ["O", 0.5739, 0.7377, 0.6323], ["O", 0.5865, 0.1451, 0.8147], ["O", 0.533, 0.2942, 0.6506], ["Mg", 0.9834, 0.7496, 0.487], ["O", 0.1807, 0.9325, 0.9411], ["O", 0.2652, 0.5861, 0.8539], ["Mg", 0.2539, 0.0042, 0.8868], ["Mg", 0.7876, 0.1221, 0.7184], ["Mg", 0.8101, 0.4852, 0.808], ["Mg", 0.3815, 0.1892, 0.5883], ["Mg", 0.4781, 0.7967, 0.7877], ["Mg", 0.896, 0.9063, 0.5763], ["Mg", 0.723, 0.2812, 0.9503], ["O", 0.972, 0.4275, 0.4743], ["Mg", 0.8349, 0.1315, 0.5784], ["O", 0.4055, 0.0434, 0.6926], ["Mg", 0.7511, 0.0019, 0.5042], ["O", 0.9122, 0.4839, 0.7648], ["O", 0.7417, 0.1037, 0.9481], ["O", 0.0989, 0.3719, 0.6345], ["O", 0.3429, 0.3116, 0.887], ["O", 0.0804, 0.8856, 0.7514], ["Mg", 0.5086, 0.0744, 0.5115], ["O", 0.8752, 0.8465, 0.9771], ["O", 0.843, 0.3435, 0.6766], ["Mg", 0.9734, 0.3381, 0.932]]}, "definitions": "The barrier for holes is the channel's valence edge less the insulator's, and that for electrons is the insulator's conduction edge less the channel's. By our own rule, the glass's valence edge passes over one filled level for every 20 anions, which in oxides usually puts it 0.2 to 0.7 eV under the highest, and with nitrogen can put it further. Its conduction edge passes over up to as many empty levels that are spread over fewer than ten atoms.", "run_times": ["r²SCAN and HSE06 on the channel's crystal in our DFT code (8 atoms): 279 s on 16 vCPUs (AMD EPYC).", "melt, quench and vibrations of the glass with PET-MAD, 6 runs (132 atoms): 2,167 to 2,276 s each on 4 vCPUs (AMD EPYC).", "r²SCAN relaxation of the glass in our DFT code, 6 runs (132 atoms): 111 to 925 s each on 16 vCPUs (AMD EPYC, Intel Xeon).", "levels of the glass in our DFT code, once with HSE06 and twice with dielectric-dependent PBE0, 6 runs (132 atoms): 323 to 548 s each on 16 vCPUs (AMD EPYC).", "melt and quench of the insulator on the channel with PET-MAD, 10 runs (282 atoms): 1,409 to 3,086 s each on 16 vCPUs (AMD EPYC).", "r²SCAN relaxation of the stack in our DFT code, 10 runs (282 atoms): 256 to 547 s each on 16 vCPUs (AMD EPYC, Intel Xeon)."]}